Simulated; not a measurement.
{"formula": "Na2SnCl6", "space_group": "P2_1/c", "property": "electric field gradients and quadrupole couplings", "method": {"name": "r²SCAN+rVV10", "program": "dft", "known_error": "In our tests on 74 crystals, 83 quadrupole couplings of various elements lay typically 10% from the measured ones, and within 25% four times in five, though small ones can be far off."}, "notes": ["The gradients are for atoms at rest. Vzz is the tensor's principal value of largest size. A coupling is the size of eQVzz/h, for the isotope's tabulated quadrupole moment Q (Stone, IAEA, INDC(NDS)-0833, 2021). A site's number counts its element's sites in the structure's order.", "Spin–orbit coupling is left out, which can move the gradients at and beside Sn. In our tests it moved some heavy elements' by next to nothing, and Bi's in Bi₂Se₃ by over half.", "The remaining notes are on the crystal's structure and ground state.", "The gap of a halide in r²SCAN+rVV10 is typically 25 to 35% too narrow, by our tests."], "caution": "Some of these results are doubtful; see the notes after them.", "values": {"sites": {"Na": {"Vzz_1e21_V_per_m2": 0.41, "asymmetry": 0.6, "isotope": "23Na", "quadrupole_coupling_size_MHz": 1.04, "highest_NQR_line_MHz": 0.549}, "Sn": {"Vzz_1e21_V_per_m2": 0.99, "asymmetry": 0.92}, "Cl1": {"Vzz_1e21_V_per_m2": 16.4, "asymmetry": 0.24, "Vzz_axis": "towards a neighbouring Sn", "isotope": "35Cl", "quadrupole_coupling_size_MHz": 32.5, "highest_NQR_line_MHz": 16.4}, "Cl2": {"Vzz_1e21_V_per_m2": 17.0, "asymmetry": 0.13, "Vzz_axis": "towards a neighbouring Sn", "isotope": "35Cl", "quadrupole_coupling_size_MHz": 33.6, "highest_NQR_line_MHz": 16.8}, "Cl3": {"Vzz_1e21_V_per_m2": 15.5, "asymmetry": 0.09, "Vzz_axis": "towards a neighbouring Sn", "isotope": "35Cl", "quadrupole_coupling_size_MHz": 30.5, "highest_NQR_line_MHz": 15.3}}}, "structure": {"cell": {"a": 6.534, "b": 6.911, "c": 11.332, "beta": 121.98}, "sites": [["Na", "4e", 0.3068, 0.0926, 0.7664], ["Sn", "2a", 0, 0, 0], ["Cl", "4e", 0.1047, 0.0393, 0.24], ["Cl", "4e", 0.2381, 0.702, 0.0637], ["Cl", "4e", 0.3594, 0.1886, 0.0571]], "relaxed_in": "r²SCAN+rVV10", "starting_structure": "a calculated one from the Open Quantum Materials Database"}, "ground_state": {"method": "r²SCAN+rVV10", "program": "dft", "energy_above_hull_meV_per_atom": 0, "magnetic_order": "none"}, "notes_on_the_results": {"notes": ["By Löwdin's projections, Cl1's p orbital along the axis of Vzz holds 1.62 electrons, and the two across it 1.94 each on average; Cl2's p orbital along the axis of Vzz holds 1.63 electrons, and the two across it 1.94 each on average; Cl3's p orbital along the axis of Vzz holds 1.63 electrons, and the two across it 1.93 each on average. These counts move charge from anions to cations, so they compare only between sites with like neighbours, and to about 0.03 electron. In our tests such counts followed large changes of a gradient, but not always those of about 10%.", "Where the asymmetry is near 1, Vzz's sign and axis say little.", "The remaining notes are on the crystal's structure and ground state.", "Learned potentials relaxed some other structures of this formula and put them higher, and DFT didn't calculate them, so one may still be lower."]}, "run_times": {"this_property": ["r²SCAN+rVV10 single point with electric field gradients (18 atoms, 96 k-points): 15 s on 16 vCPUs (Intel Xeon).", "r²SCAN+rVV10 single point (18 atoms, 96 k-points): 18 s on 16 vCPUs (Intel Xeon).", "Together these used 8.8 vCPU-minutes."]}}